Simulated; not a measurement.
{"series": "Wet etching by water, with no further water molecules: Si–SiH₃, with H or OH on the centre", "what_changes": "the number of OH groups on the centre", "about": "These values are gathered from the members' own records, and the series may have further members that aren't given here. A pair of members is compared in the methods that have both. The methods disagree on it if two put it in opposite orders, each by more than any stated margin, and it's otherwise too close to tell if one is within that margin. Signs are counted likewise. A percentage is null where the mean size is within the margin. Agreement between methods doesn't show that they're right.", "quantities": [{"quantity": "the free-energy barrier at 25 °C, in kJ/mol, as the largest rise from the separate reactants, their complex or an intermediate", "methods_and_checks": ["Each cluster is a free molecule, whose name gives the bond that breaks after a dash, or as atoms 1 and 2 of its SMILES, and one step's rate isn't a film's etch rate. The functionals' values are def2-TZVPD single points by PySCF 2.15.1, in SMD water unless another continuum is named, on B3LYP-D4's structures, which a learned potential proposed, and with B3LYP-D4's vibrations. Any CCSD(T) is Psi4 1.11's DLPNO, with MP2's correction to the basis limit and ωB97M-V's solvation. The separate reactants are the cluster alone, and the etchant with its waters, each at 1 mol/L but for water, which is pure. Every method's barrier is along the path whose top is the lowest found by ωB97M-V, though it may start from a minimum beside that path, and every method's highest free energy is on that same path, which needn't be the lowest by the other methods. These calculations missed their check against measurements. ωB97M-V's barriers are 13 kJ/mol (17%) off on average for molecules in water, and order 49 of 53 clearly different pairs rightly, but its differences are about as far off as the measured ones are large. Against films' etch rates it's 27 kJ/mol (30%) off for Si, Ge and their compounds, and 44 (54%) too low for metals' oxides. It orders only 24 of 35 clear pairs of films rightly, and wrongly makes nitride faster than silica in dilute HF, and Ge slower than Si in H₂O₂."], "members": [{"member": "SiH₃–SiH₃", "note": "Direct. Its record lists a doubt.", "ωB97M-V": 174.1, "PBE0-D3(BJ)": 174.6, "r²SCAN-D4": 173.5, "LC-ωPBE-D3(BJ)": 191.1, "CCSD(T)": 186.3, "ωB97M-V in C-PCM": 177.0}, {"member": "Si(OH)₃–SiH₃", "note": "Direct.", "ωB97M-V": 146.6, "PBE0-D3(BJ)": 148.5, "r²SCAN-D4": 145.4, "LC-ωPBE-D3(BJ)": 163.8, "CCSD(T)": 159.5, "ωB97M-V in C-PCM": 150.4}], "agreement": {"margin": 4.0, "all methods": {"on_each_member's_sign": {"agree": 2, "disagree": 0}, "on_each_pair's_order": {"agree": 1, "disagree": 0}}, "PBE0-D3(BJ) against ωB97M-V": {"on_each_member's_sign": {"agree": 2, "disagree": 0}, "on_each_pair's_order": {"agree": 1, "disagree": 0}, "mean_difference": 1.2, "mean_absolute_difference_as_percent_of_the_mean_size": 0.7, "mean_absolute_difference_in_changes_between_members_as_percent_of_their_mean_size": 5.1}, "r²SCAN-D4 against ωB97M-V": {"on_each_member's_sign": {"agree": 2, "disagree": 0}, "on_each_pair's_order": {"agree": 1, "disagree": 0}, "mean_difference": -0.9, "mean_absolute_difference_as_percent_of_the_mean_size": 0.6, "mean_absolute_difference_in_changes_between_members_as_percent_of_their_mean_size": 2.2}, "LC-ωPBE-D3(BJ) against ωB97M-V": {"on_each_member's_sign": {"agree": 2, "disagree": 0}, "on_each_pair's_order": {"agree": 1, "disagree": 0}, "mean_difference": 17.1, "mean_absolute_difference_as_percent_of_the_mean_size": 10.7, "mean_absolute_difference_in_changes_between_members_as_percent_of_their_mean_size": 0.7}, "CCSD(T) against ωB97M-V": {"on_each_member's_sign": {"agree": 2, "disagree": 0}, "on_each_pair's_order": {"agree": 1, "disagree": 0}, "mean_difference": 12.6, "mean_absolute_difference_as_percent_of_the_mean_size": 7.8, "mean_absolute_difference_in_changes_between_members_as_percent_of_their_mean_size": 2.5}, "ωB97M-V in C-PCM against ωB97M-V": {"on_each_member's_sign": {"agree": 2, "disagree": 0}, "on_each_pair's_order": {"agree": 1, "disagree": 0}, "mean_difference": 3.35, "mean_absolute_difference_as_percent_of_the_mean_size": 2.1, "mean_absolute_difference_in_changes_between_members_as_percent_of_their_mean_size": 3.3}}}, {"quantity": "the path's highest free energy above the separate reactants at 25 °C, in kJ/mol", "methods_and_checks": ["Each cluster is a free molecule, whose name gives the bond that breaks after a dash, or as atoms 1 and 2 of its SMILES, and one step's rate isn't a film's etch rate. The functionals' values are def2-TZVPD single points by PySCF 2.15.1, in SMD water unless another continuum is named, on B3LYP-D4's structures, which a learned potential proposed, and with B3LYP-D4's vibrations. Any CCSD(T) is Psi4 1.11's DLPNO, with MP2's correction to the basis limit and ωB97M-V's solvation. The separate reactants are the cluster alone, and the etchant with its waters, each at 1 mol/L but for water, which is pure. Every method's barrier is along the path whose top is the lowest found by ωB97M-V, though it may start from a minimum beside that path, and every method's highest free energy is on that same path, which needn't be the lowest by the other methods. These calculations missed their check against measurements. ωB97M-V's barriers are 13 kJ/mol (17%) off on average for molecules in water, and order 49 of 53 clearly different pairs rightly, but its differences are about as far off as the measured ones are large. Against films' etch rates it's 27 kJ/mol (30%) off for Si, Ge and their compounds, and 44 (54%) too low for metals' oxides. It orders only 24 of 35 clear pairs of films rightly, and wrongly makes nitride faster than silica in dilute HF, and Ge slower than Si in H₂O₂."], "members": [{"member": "SiH₃–SiH₃", "ωB97M-V": 174.1, "PBE0-D3(BJ)": 174.6, "r²SCAN-D4": 173.5, "LC-ωPBE-D3(BJ)": 191.1, "CCSD(T)": 186.3, "ωB97M-V in C-PCM": 177.0}, {"member": "Si(OH)₃–SiH₃", "ωB97M-V": 146.6, "PBE0-D3(BJ)": 148.5, "r²SCAN-D4": 145.4, "LC-ωPBE-D3(BJ)": 163.8, "CCSD(T)": 159.5, "ωB97M-V in C-PCM": 150.4}], "agreement": {"margin": 4.0, "all methods": {"on_each_member's_sign": {"agree": 2, "disagree": 0}, "on_each_pair's_order": {"agree": 1, "disagree": 0}}, "PBE0-D3(BJ) against ωB97M-V": {"on_each_member's_sign": {"agree": 2, "disagree": 0}, "on_each_pair's_order": {"agree": 1, "disagree": 0}, "mean_difference": 1.2, "mean_absolute_difference_as_percent_of_the_mean_size": 0.7, "mean_absolute_difference_in_changes_between_members_as_percent_of_their_mean_size": 5.1}, "r²SCAN-D4 against ωB97M-V": {"on_each_member's_sign": {"agree": 2, "disagree": 0}, "on_each_pair's_order": {"agree": 1, "disagree": 0}, "mean_difference": -0.9, "mean_absolute_difference_as_percent_of_the_mean_size": 0.6, "mean_absolute_difference_in_changes_between_members_as_percent_of_their_mean_size": 2.2}, "LC-ωPBE-D3(BJ) against ωB97M-V": {"on_each_member's_sign": {"agree": 2, "disagree": 0}, "on_each_pair's_order": {"agree": 1, "disagree": 0}, "mean_difference": 17.1, "mean_absolute_difference_as_percent_of_the_mean_size": 10.7, "mean_absolute_difference_in_changes_between_members_as_percent_of_their_mean_size": 0.7}, "CCSD(T) against ωB97M-V": {"on_each_member's_sign": {"agree": 2, "disagree": 0}, "on_each_pair's_order": {"agree": 1, "disagree": 0}, "mean_difference": 12.6, "mean_absolute_difference_as_percent_of_the_mean_size": 7.8, "mean_absolute_difference_in_changes_between_members_as_percent_of_their_mean_size": 2.5}, "ωB97M-V in C-PCM against ωB97M-V": {"on_each_member's_sign": {"agree": 2, "disagree": 0}, "on_each_pair's_order": {"agree": 1, "disagree": 0}, "mean_difference": 3.35, "mean_absolute_difference_as_percent_of_the_mean_size": 2.1, "mean_absolute_difference_in_changes_between_members_as_percent_of_their_mean_size": 3.3}}}, {"quantity": "the free energy of the whole reaction with the neutral reagent, between separate molecules with no explicit water at 25 °C, in kJ/mol", "methods_and_checks": ["Each cluster is a free molecule, whose name gives the bond that breaks after a dash, or as atoms 1 and 2 of its SMILES, and one step's rate isn't a film's etch rate. The functionals' values are def2-TZVPD single points by PySCF 2.15.1, in SMD water unless another continuum is named, on B3LYP-D4's structures, which a learned potential proposed, and with B3LYP-D4's vibrations. Any CCSD(T) is Psi4 1.11's DLPNO, with MP2's correction to the basis limit and ωB97M-V's solvation. The separate reactants are the cluster alone, and the etchant with its waters, each at 1 mol/L but for water, which is pure.", "Against eight measured equilibria, ωB97M-V's net reactions are 28 kJ/mol (109%) too favourable for the four in which HF replaces a borate's OH, and 6 (47%) off on average for the rest."], "members": [{"member": "SiH₃–SiH₃", "ωB97M-V": -83.8, "PBE0-D3(BJ)": -62.8, "r²SCAN-D4": -75.6, "LC-ωPBE-D3(BJ)": -70.0, "CCSD(T)": -78.4, "ωB97M-V in C-PCM": -87.9}, {"member": "Si(OH)₃–SiH₃", "ωB97M-V": -129.6, "PBE0-D3(BJ)": -109.9, "r²SCAN-D4": -124.5, "LC-ωPBE-D3(BJ)": -115.9, "CCSD(T)": -125.7, "ωB97M-V in C-PCM": -133.7}], "agreement": {"margin": 4.0, "all methods": {"on_each_member's_sign": {"agree": 2, "disagree": 0}, "on_each_pair's_order": {"agree": 1, "disagree": 0}}, "PBE0-D3(BJ) against ωB97M-V": {"on_each_member's_sign": {"agree": 2, "disagree": 0}, "on_each_pair's_order": {"agree": 1, "disagree": 0}, "mean_difference": 20.3, "mean_absolute_difference_as_percent_of_the_mean_size": 19.1, "mean_absolute_difference_in_changes_between_members_as_percent_of_their_mean_size": 2.8}, "r²SCAN-D4 against ωB97M-V": {"on_each_member's_sign": {"agree": 2, "disagree": 0}, "on_each_pair's_order": {"agree": 1, "disagree": 0}, "mean_difference": 6.65, "mean_absolute_difference_as_percent_of_the_mean_size": 6.2, "mean_absolute_difference_in_changes_between_members_as_percent_of_their_mean_size": 6.8}, "LC-ωPBE-D3(BJ) against ωB97M-V": {"on_each_member's_sign": {"agree": 2, "disagree": 0}, "on_each_pair's_order": {"agree": 1, "disagree": 0}, "mean_difference": 13.7, "mean_absolute_difference_as_percent_of_the_mean_size": 12.9, "mean_absolute_difference_in_changes_between_members_as_percent_of_their_mean_size": 0.2}, "CCSD(T) against ωB97M-V": {"on_each_member's_sign": {"agree": 2, "disagree": 0}, "on_each_pair's_order": {"agree": 1, "disagree": 0}, "mean_difference": 4.65, "mean_absolute_difference_as_percent_of_the_mean_size": 4.4, "mean_absolute_difference_in_changes_between_members_as_percent_of_their_mean_size": 3.3}, "ωB97M-V in C-PCM against ωB97M-V": {"on_each_member's_sign": {"agree": 2, "disagree": 0}, "on_each_pair's_order": {"agree": 1, "disagree": 0}, "mean_difference": -4.1, "mean_absolute_difference_as_percent_of_the_mean_size": 3.8, "mean_absolute_difference_in_changes_between_members_as_percent_of_their_mean_size": 0.0}}}]}